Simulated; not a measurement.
{"formula": "Pd6Au5Sb", "space_group": "Immm", "property": "plasma frequency and Fermi velocity", "method": {"name": "r²SCAN", "program": "The DFT code and BoltzTraP2 26.3.1", "known_error": "In our tests on 28 metals, its plasma frequencies missed the measured ones by 13% in the median and were mostly too high, most of all in the magnets Fe and FeSn, at 1.7 and 2.6 times the measured."}, "notes": ["BoltzTraP2 interpolated the bands from 1272 irreducible k-points. The sums over the Fermi surface are at 300 K, without spin–orbit coupling. The plasma frequency is Drude's, unscreened. All electrons are taken to have one mean free path λ, which isn't calculated. Correlations that make electrons heavier are left out."], "values": {"plasma_frequency_eV": 5.0, "rms_fermi_velocity_1e5_m_per_s": 7.6, "resistivity_times_mean_free_path_1e-16_ohm_m2": 15.7, "lowest_plasma_frequency_eV": 4.65, "highest_plasma_frequency_eV": 5.56, "resistivity_times_mean_free_path_along_best_axis_1e-16_ohm_m2": 13.3, "resistivity_times_mean_free_path_along_worst_axis_1e-16_ohm_m2": 18.0}, "structure": {"cell": {"a": 4.301, "b": 7.267, "c": 12.67}, "sites": [["Pd", "4g", 0, 0.2728, 0], ["Pd", "8l", 0, 0.2372, 0.3401], ["Au", "2b", 0, 0.5, 0.5], ["Au", "4i", 0, 0, 0.16], ["Au", "4j", 0.5, 0, 0.3149], ["Sb", "2c", 0.5, 0.5, 0]], "relaxed_in": "r²SCAN", "starting_structure": "a calculated one from the Alexandria database"}, "ground_state": {"method": "r²SCAN", "program": "dft", "energy_above_hull_meV_per_atom": 0, "magnetic_order": "none"}, "notes_on_the_results": {"notes": ["The plasma frequency is 5.56 eV along b, 4.73 along a and 4.65 along c, with a root mean square of 5.00. On their own k-mesh, these sums have 0.27 states per eV and atom at the Fermi level.", "The resistivity times λ is 13.3 × 10⁻¹⁶ Ω m² along b, 16.4 along a and 18.0 along c, with a harmonic mean of 15.7."]}, "run_times": {"this_property": ["r²SCAN single point with band energies, 8 runs (12 atoms, 243 k-points): from 11 s (bands at 77 k-points) to 31 s (bands at 320 k-points) on 16 vCPUs (AMD EPYC), summing to 3.3 min.", "BoltzTraP2, band interpolation and Boltzmann transport, 4 runs (12 atoms, 5 bands): from 9 s (77 irreducible k-points) to 17 s (1,272 irreducible k-points) on 4 vCPUs (AMD EPYC), summing to 48 s.", "Together these used 57 vCPU-minutes."]}}